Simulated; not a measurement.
{"fragment": "P", "formula": "P", "face": "Rh(111)", "about": "Part of a network of reactions for the thermal atomic layer deposition of Rh on itself. The slab was cut from the crystal at rev-vdW-DF2's lattice (a = 3.811 Å), and is 6.6 Å thick, with its lowest 50% of atoms held. In rev-vdW-DF2's tests of this slab with Cl, CO and an adatom, a finer k-mesh than the energies' moved an energy of adsorption by up to 0.01 eV (0.6%), a wider cell (where the site was the same) by 0.04 eV (2.1%), and more held layers by 0.06 eV (3.0%), where the percentages are of those energies' mean size. The clean slab has no moment in rev-vdW-DF2, but r²SCAN+rVV10 has a magnetic state that is 3 meV an atom lower, which isn't used.", "method": "Plane-wave PAW DFT. rev-vdW-DF2 made the structures and vibrations, from starts that learned potentials proposed, and r²SCAN+rVV10, optB88-vdW and RPBE are single points on those structures. optB88-vdW is close kin to rev-vdW-DF2, so their agreement shows little, and RPBE has no dispersion, so it binds large fragments too weakly. A star marks what is adsorbed. Each fragment is alone in its cell on a clean face, where a film that grows is crowded and rough. Energies are electronic, with no zero-point energy unless they say so. The slab is Rh64, with its lowest 32 atoms held, in a cell of 1.01 nm² by 22.5 Å, with a dipole correction. Its k-mesh is 2×2 shifted for structures and 3×3 shifted for energies, which are extrapolated from a Gaussian smearing of 0.2 eV. Each energy had a search for lower electronic states. rev-vdW-DF2's also tested for a magnet, and the other methods have spin only where it found one. Free molecules and solids were relaxed in rev-vdW-DF2 too, in cells and meshes of their own, and each method has one cutoff for them and the slab. Atoms count as bonded within 1.22 times the sum of their covalent radii plus 0.1 Å, and hollows of different stacking aren't told apart. Wavenumbers are with the slab held still, so by the reduced mass the stretch of a bond to one of its atoms is too low, by up to about half where that atom is much the lighter.", "search": "The learned potential PET-MAD relaxed 32 starts, which were made by docking it at random sites. Another learned potential relaxed 48 more starts. DFT relaxed 2 of the proposed structures.", "known_errors": ["Against 9 binding energies of H, O and small molecules on Ru, Rh and Ir, derived from measurements, the mean absolute error was 0.33 eV (29% of the mean size) in rev-vdW-DF2, 0.49 (43%) in r²SCAN+rVV10, 0.33 (29%) in optB88-vdW and 0.29 (25%) in RPBE. In rev-vdW-DF2, all of them were too strong. RPBE's error is mostly that of NH₃ and two alkanes, which it binds too weakly or not at all. In rev-vdW-DF2, 7 differences between them of over 0.2 eV (0.61 on average) were 25% off, and 100% had the right sign. So rev-vdW-DF2 missed our pass mark (0.2 eV and 25%, with differences under 50% off and 85% right in sign). Trends between faces are barely tested. No measured case had a halogen, a precursor or a large ligand, or was on Mo or a compound.", "No measured case had B, Si, P, a bare cluster or a C–C scission, and the error in an energy of formation grows with each atom.", "A random 75 early fragments were searched again, about three times as hard and from another seed. In rev-vdW-DF2 that found a state over 0.1 eV lower (3% of a mean formation energy) in 6 of them, by at most 0.8 eV. The larger ones among them had had about 50 to 65 starts on PET-MAD, where later ones have 112."], "formation_energy_eV": {"reaction": "PH3(g) → P* + 1.5 H2(g)", "rev-vdW-DF2": -2.26, "r²SCAN+rVV10": -2.42, "optB88-vdW": -2.18, "RPBE": -1.78, "range": "0.64 eV, 30% of their mean size (0.24 eV without RPBE)", "signs": "agree"}, "in_rev-vdW-DF2": {"bonded": "P to 3 Rh", "bonds_to_the_slab_Å": {"P1–Rh(s)": [2.25, 2.25, 2.25]}, "bader_charge_e": 0.16, "work_function_eV": {"clean": 5.43, "with_it": 5.41}, "d_band_centre_of_the_bonded_atoms_when_clean_eV": -1.77, "largest_move_of_a_slab_atom_Å": 0.11, "wavenumbers_cm-1": "231 233 354", "poses_and_their_eV_above_it_on_the_structures_mesh": [["P to 3 Rh", 0.0], ["P to 3 Rh", 0.05]], "structure_Å": "P1 0.00 0.00 1.63; Rh(s) 1.41 -0.81 0.08; Rh(s) -0.01 1.63 0.08; Rh(s) -1.42 -0.81 0.08"}, "run_times": ["a search for a fragment's poses with the learned potential PET-MAD (65 atoms): 57 s on 16 vCPUs (AMD EPYC).", "relaxations with a learned potential, and not DFT (65 atoms): 3 s on one shared H100.", "rev-vdW-DF2 relaxation of a slab, 3 runs (64 to 65 atoms): 27 to 56 s each on 16 vCPUs (AMD EPYC).", "rev-vdW-DF2 single point on a slab, with a search for lower electronic states, 3 runs (64 to 65 atoms): 21 to 392 s each on 16 vCPUs (AMD EPYC).", "r²SCAN+rVV10 single point on a slab, with a search for lower electronic states, 2 runs (64 to 65 atoms): 103 to 173 s each on 16 vCPUs (AMD EPYC).", "optB88-vdW single point on a slab, with a search for lower electronic states, 2 runs (64 to 65 atoms): 43 to 79 s each on 16 vCPUs (AMD EPYC).", "RPBE single point on a slab, with a search for lower electronic states, 2 runs (64 to 65 atoms): 26 to 53 s each on 16 vCPUs (AMD EPYC).", "rev-vdW-DF2 force constants of an adsorbate by finite differences in the DFT code (65 atoms): 85 s on 16 vCPUs (AMD EPYC)."]}